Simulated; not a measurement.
{"formula": "Ba5Ru2O9Cl2", "space_group": "P6_3/mmc", "property": "refractive index and optical absorption", "method": {"name": "r²SCAN by independent particles, moved to HSE06's gap, without excitons, local fields, phonons or spin–orbit coupling", "program": "dft", "known_error": "We have no test on magnets, and in our tests on 54 other crystals with direct gaps over 1.2 eV, it missed the refractive index measured below the gap by 3% on average."}, "notes": ["In a magnet one shift for all transitions is crude, and those within an ion's own shell, which colour many such crystals, are missing. Its magnetic order, with its orbitals, has less symmetry than the given structure, and so adds to any difference between polarisations. Domains, or warmth, would average that part out.", "The onsets share the error of HSE06's gap. In our one test on a magnet of a 4d or 5d metal HSE06's gap was about 2 eV wider than the measured one, and in 44 magnetic insulators of 3d metals it missed by 0.7 eV on average.", "The remaining notes are on the crystal's structure and ground state.", "A non-collinear magnetic order, of which none was calculated, may be lower.", "r²SCAN can choose the wrong magnetic order, or give one to a crystal that really has none."], "caution": "Some of these results are doubtful; see the notes after them.", "values": {"refractive_index_at_long_wavelengths": 1.98, "electronic_permittivity": 3.91, "refractive_index_at_589_nm": 2.06, "refractive_index_at_589_nm_by_polarisation": {"across c": 2.06, "along c": 2.07}, "birefringence_at_long_wavelengths": 0.014, "birefringence_at_589_nm": 0.02, "abbe_number": 11, "onset_of_direct_absorption_at_1_per_μm_eV": 2.9, "onset_above_band_gap_eV": 0.08, "onset_of_direct_absorption_at_10_per_μm_eV": 3.07, "direct_absorption_at_589_nm_per_μm": 0, "efficiency_of_an_ideal_solar_cell_0.5_μm_thick_by_direct_absorption_percent": 4.8}, "structure": {"cell": {"a": 5.833, "c": 25.083}, "sites": [["Ba", "2c", "1/3", "2/3", 0.25], ["Ba", "4f", "1/3", "2/3", 0.0828], ["Ba", "4f", "1/3", "2/3", 0.6709], ["Ru", "4e", 0, 0, 0.1941], ["O", "6h", 0.8491, 0.6982, 0.25], ["O", "12k", 0.1599, 0.3198, 0.1562], ["Cl", "4f", "1/3", "2/3", 0.5458]], "relaxed_in": "r²SCAN", "starting_structure": "a measured one from the Crystallography Open Database"}, "ground_state": {"method": "r²SCAN", "program": "dft", "energy_above_hull_meV_per_atom": 0, "magnetic_order": "antiferromagnetic"}, "notes_on_the_results": {"notes": ["Every transition is moved up by 1.29 eV, which makes the least direct gap 2.84 eV, as in HSE06. That is also its band gap, to within 0.02 eV.", "The transition across r²SCAN's least direct gap is forbidden or nearly so: its Kane energy 2|p|²/m is under 0.01 eV. The first transition at that point whose mean Kane energy is 1 eV or more lies 1.40 eV higher.", "The polarisations' onsets lie close together: their spread, from where one reaches 1 per μm to where all do, is 0.03 eV.", "Up to 10 eV, the mean ε₂, smoothed by 0.1 eV, has 6 peaks, of which the lowest in energy and the most prominent are 2.0 at 3.2 eV, 2.7 at 4.3 eV, 3.6 at 6.8 eV and 5.3 at 8.5 eV.", "Sunlight (AM1.5G) offers 2.9 mA/cm² above the band gap of 2.82 eV, of which a film 500 nm thick on a mirror, with no reflection at its front, absorbs 2.1. With only the radiative loss of a perfect absorber with that gap, a film's efficiency would be 4.8%.", "The order of its spins splits polarisations that the given structure makes alike, so the spread of the onsets is unsure, and the birefringence may owe something to that order.", "The remaining notes are on the crystal's structure and ground state.", "Without a U, the gap in r²SCAN of a compound with moments on an open d shell can be several times too narrow.", "The ground state leaves out spin–orbit coupling, which is strong on Ru, and can change or remove the moments, and with them the order and any gap."]}, "run_times": {"this_property": ["HSE06 single point with band energies (72 atoms, 6 k-points, bands at 3 k-points, spin-polarised): 3.2 min on 32 vCPUs (AMD EPYC).", "r²SCAN single point with independent-particle optics (72 atoms, 30 k-points, 720 bands, k·p interpolation between the k-points, spin-polarised): 8.5 min on 16 vCPUs (AMD EPYC).", "r²SCAN single point with independent-particle optics (72 atoms, 30 k-points, 1 k-point for the optics, 254 empty bands, spin-polarised): 7.3 min on 16 vCPUs (AMD EPYC).", "Together these used 5.9 vCPU-hours."]}}